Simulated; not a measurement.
{"film": "amorphous InGaZnO₄ of low density (5.53 g/cm³)", "defect": "one added H", "method": "Plane-wave PAW DFT in VASP 6.6.1, with the potentials In_d, Ga_d_GW, Zn, O and H, at 450 eV, in a periodic amorphous cell of about 72 metal atoms, made self-consistent at the one k-point (¼, ¼, ¼). Each run begins with a rough one in PBEsol, which in a charged cell gives a BRMIX warning, as it starts from neutral atoms. Every run is a single point at a structure that r²SCAN relaxed in our DFT code, in a cell that a learned potential had quenched. A defect's structure is a minimum from a search about one site. It needn't be the lowest there, nor its charge the stable one. The cell has one defect for about 100 O, and a uniform background cancels any charge. Its O are matched to the perfect film's by the least movement, which also names any vacant site, and a distance from the defect is from the nearest of that site and its H. r²SCAN and LAK are meta-GGAs, and HSE06 is a screened hybrid. A shift is a core electron's binding energy, as XPS sees it, less its element's mean in the perfect cell. An initial-state shift has no hole, and is that of the depth of r²SCAN's 1s level, for the metals too. A shift with the hole comes from the cost in total energy of taking an electron from one atom's O 1s, In 3d, Ga 2p or Zn 2p shell and out of the cell, while the valence electrons relax, without spin, and the atoms and the other core electrons are held. That cost less the 1s level's depth is set against its mean over eight O, or two atoms of that metal, drawn at random from the perfect cell, and the difference is added to the initial-state shift. A defect's cell is aligned with the perfect one on the levels of the half of the atoms that lie furthest from the defect. The atoms described are any hydroxyl's O, the nearest metal to any H on metal and, where electrons are trapped, the nearby metal or pair of metals whose spheres gain most s electrons in r²SCAN. Beside an H, those must also match the metals that hold the electrons in our DFT code. If that leaves no O or no metal, the most changed one is added, which is that within 4 Å whose 1s level the defect moves most, up or down. In, Ga and Zn count as bonded to O within 2.65, 2.35 and 2.5 Å, and to H within 2.45, 2.2 and 2.25, and H to O within 1.3.", "film's_making": "The film is modelled by 8 cubic, periodic and stoichiometric cells of 168 atoms, with no surface and no hydrogen of their own. A learned potential cooled each from a melt, at 10 K/ps from 1,900 to 700 K, in a swollen box that it then released, which left it less dense, with wider voids. r²SCAN relaxed the cells to zero pressure, though a cube keeps a shear stress of about 1 GPa, and aged them: it put a vacancy (neutral, and +2) or a proton at each O, or a hydride beside each metal atom, relaxed, undid that and relaxed again, and kept any form that was over 0.04 eV lower with no O–O or metal–metal bond. A wider search can still find lower ones. A sputtered or ALD film isn't made so, and its structure may differ.", "known_errors": "An initial-state shift can have the wrong sign beside a defect: in our first 450 or so defects, r²SCAN's hole added 0.4 to 1.0 eV at a hydroxyl, and took 0.3 to 1.0 eV from a metal with trapped electrons, 0.2 ± 0.1 from a hydride's metal and 0.1 ± 0.2 from an O beside a vacancy. Beside a charged defect that was alone, with no free carriers, the shifts would be roughly 0.2 eV higher for each positive charge and lower for each negative one, which can be 100% of them, and that isn't added. The few drawn atoms leave the zero of the shifts with a hole unsure by about 0.04 eV, or 8% of a shift of 0.5 eV. In five defects' cells, a cutoff of 600 eV or four k-points moved r²SCAN's shifts by at most 0.01 eV, or 2% of their mean size. Between gases, such shifts were within about 5% of those of PySCF with all electrons, though each metal had only two or three gases. No larger cell was tried, and no second code has repeated a film.", "lab_check": "Against hydroxyls' measured O 1s shifts in eight crystalline hydroxides and oxyhydroxides, r²SCAN's were 14% (0.16 eV) off on average, mostly too small, which passes our bar of 25%. LAK's and HSE06's were 12% off. In amorphous InGaZnO₄, ZnGa₂O₄ and ZnAl₂O₄, seven separations of O 1s from a metal's line, less the same in that metal's own oxide, were 92% (0.23 eV) off in r²SCAN, which misses that bar, though the sources themselves scatter by 0.1 to 0.3 eV. The shifts of metal–metal bonds in GaSe and InSe had the right sign and were 33% too small, but are too few for a test. No shift at a vacancy or a hydride was checked.", "series": "XPS shifts: added H atoms in amorphous InGaZnO₄ of low density (5.53 g/cm³)", "cell": {"name": "cell 5, site 99", "atoms_with_no_defect": "In24 Ga24 Zn24 O96", "side_Å": 13.09, "film's_density_g/cm³": 5.53}, "charge": "−1", "hydrogen_is": "H on metal", "atoms_within_4_Å_of_the_defect_or_described_below,_by_their_numbers_in_this_cell,_xyz_in_Å": "H 168: 0.00 0.00 0.00; Ga 29: -0.41 -0.62 1.43; Zn 55: 1.28 1.04 -0.46; O 109: -0.44 1.23 -1.95; O 99: 1.03 -2.10 1.31; O 146: -1.79 -1.79 0.99; O 93: 0.93 0.13 2.62; O 135: 2.81 0.14 0.34; O 113: -1.59 0.80 2.24; O 151: 0.81 2.68 0.65; O 108: -2.85 0.65 -0.33; O 83: -1.75 -1.62 -1.91; Ga 27: 2.31 -0.82 1.82; Ga 33: -2.84 -1.21 -0.43; Ga 35: -1.08 -0.24 -2.94; Ga 40: -2.44 1.89 -1.67; In 8: 0.66 2.18 2.70; O 145: 2.37 2.24 -1.76; Zn 69: 0.73 2.35 -2.88; In 20: 1.89 -3.29 -0.17; O 85: 0.94 -3.13 -2.03; In 13: -3.06 1.96 1.30", "about_this_form": ["This form came from a search for H on metal, which usually isn't the lowest at this charge: in r²SCAN a hydroxyl beside a metal–metal bond is often lower."], "atoms": [{"line": "O 1s of atom 93", "is": "the most changed O within 4 Å", "neighbours_(and_how_many_O_each_metal_has)": "Ga at 1.86 Å (4 O), Ga at 1.94 Å (4 O), In at 2.06 Å (5 O)", "from_the_defect_Å": 2.79, "in_the_perfect_film": "Ga at 1.87 Å (4 O), Ga at 1.88 Å (4 O), In at 2.07 Å (5 O)", "moved_from_there_Å": 0.51, "initial-state_shift_in_r²SCAN_eV": -0.14, "of_which_the_change_from_the_perfect_film_eV": -0.48, "shift_with_the_hole_eV": {"r²SCAN": -0.19, "LAK": -0.17, "HSE06": -0.18}}, {"line": "Ga 2p of atom 29", "is": "the nearest metal to an H on metal", "neighbours": "O at 1.86, 1.94, 2.02 and 2.07 Å; H at 1.61 Å; nearest metal Ga at 2.76 Å", "from_the_defect_Å": 1.61, "in_the_perfect_film": "O at 1.83, 1.84, 1.86 and 1.88 Å; nearest metal In at 2.97 Å", "moved_from_there_Å": 1.33, "initial-state_shift_in_r²SCAN_eV": 0.11, "of_which_the_change_from_the_perfect_film_eV": 0.24, "shift_with_the_hole_eV": {"r²SCAN": -0.17, "LAK": -0.12, "HSE06": -0.2}}], "other_atoms_within_4_Å": {"columns": "the atom (and its neighbours), its distance from the defect in Å, its initial-state shift in r²SCAN, and the change in that from the perfect film, in eV", "rows": ["Zn 55 (4 O and 1 H, was 4 O) 1.71 0.09 -0.03", "O 109 (Ga2Zn2, was GaZn2) 2.35 0.20 -0.15", "O 99 (InGa2, was In2Ga) 2.68 -0.20 0.23", "O 146 (InGa2) 2.72 -0.24 0.10", "O 135 (GaZn2) 2.84 -0.45 -0.33", "O 113 (In2Ga) 2.87 0.30 0.38", "O 151 (In2Zn2) 2.88 -0.05 -0.09", "O 108 (InGa2) 2.95 -0.39 -0.17", "O 83 (InGa2) 3.05 -0.03 -0.04", "Ga 27 (4 O) 3.06 -0.41 -0.11", "Ga 33 (4 O) 3.12 -0.53 0.01", "Ga 35 (4 O) 3.14 0.07 -0.04", "Ga 40 (6 O, was 5 O) 3.51 0.04 -0.14", "In 8 (5 O) 3.53 -0.07 -0.16", "O 145 (InGaZn2) 3.70 0.07 0.06", "Zn 69 (3 O) 3.79 0.91 -0.20", "In 20 (6 O, was 5 O) 3.80 -0.18 0.12", "O 85 (In3) 3.85 -0.87 -0.11", "In 13 (4 O, was 5 O) 3.86 0.71 0.29"]}, "initial-state_shifts_in_r²SCAN_of_the_cell's_96_O": {"mean_change_from_the_perfect_film_of_the_11_within_4_Å_eV": -0.06, "greatest_eV": {"here": 1.0, "at_the_same_sites_in_the_perfect_film": 0.98}, "number_over_+0.8_eV": {"here": 3, "at_the_same_sites_in_the_perfect_film": 4}}, "rough_addition_to_the_shifts_beside_the_defect_if_it_were_alone,_with_no_background_or_free_carriers,_as_a_point_charge_in_the_film's_calculated_static_permittivity_eV": -0.23, "mean_seconds_for_one_hole_on_16_vCPUs,_with_the_last_two_starting_from_r²SCAN's_orbitals": {"the start in PBEsol": 286, "r²SCAN": 442, "LAK": 480, "HSE06": 3119}, "run_times": ["r²SCAN ground state, with core levels and field gradients, in VASP, 2 runs (168 to 169 atoms): 604 to 653 s each on 16 vCPUs (Intel Xeon).", "single points with a core hole in r²SCAN, then LAK, then HSE06, in VASP, 2 runs (169 atoms): 4,185 to 4,472 s each on 16 vCPUs (AMD EPYC).", "LAK ground state, with core levels and field gradients, in VASP (169 atoms): 723 s on 16 vCPUs (AMD EPYC).", "HSE06 ground state, with core levels and field gradients, in VASP (169 atoms): 2,816 s on 16 vCPUs (Intel Xeon)."]}